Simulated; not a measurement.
{"series": "cyclo[C(CH2CH3)CH2CH2CH2CH]*, on the clean faces of conductors", "what_changes": "the face", "about": "These values are gathered from the members' own records, and the series may have further members that aren't given here. A pair of members is compared in the methods that have both. The methods disagree on it if two put it in opposite orders, each by more than any stated margin, and it's otherwise too close to tell if one is within that margin. Signs are counted likewise. A percentage is null where the mean size is within the margin. Agreement between methods doesn't show that they're right.", "quantities": [{"quantity": "the energy of cyclo[C(CH2CH3)CH2CH2CH2CH](g) → cyclo[C(CH2CH3)CH2CH2CH2CH]*, in eV", "methods_and_checks": ["Plane-wave PAW DFT. rev-vdW-DF2 made the structures and vibrations, from starts that learned potentials proposed, and r²SCAN+rVV10, optB88-vdW and RPBE are single points on those structures. optB88-vdW is close kin to rev-vdW-DF2, so their agreement shows little, and RPBE has no dispersion, so it binds large fragments too weakly. A star marks what is adsorbed. Each fragment is alone in its cell on a clean face, where a film that grows is crowded and rough. Energies are electronic, with no zero-point energy unless they say so. Against 9 binding energies of H, O and small molecules on Ru, Rh and Ir, derived from measurements, the mean absolute error was 0.33 eV (29% of the mean size) in rev-vdW-DF2, 0.49 (43%) in r²SCAN+rVV10, 0.33 (29%) in optB88-vdW and 0.29 (25%) in RPBE. In rev-vdW-DF2, all of them were too strong. RPBE's error is mostly that of NH₃ and two alkanes, which it binds too weakly or not at all. In rev-vdW-DF2, 7 differences between them of over 0.2 eV (0.61 on average) were 25% off, and 100% had the right sign. So rev-vdW-DF2 missed our pass mark (0.2 eV and 25%, with differences under 50% off and 85% right in sign). Trends between faces are barely tested. No measured case had a halogen, a precursor or a large ligand, or was on Mo or a compound."], "members": [{"member": "Co(0001)", "rev-vdW-DF2": -1.12, "r²SCAN+rVV10": -1.32, "optB88-vdW": -1.07, "RPBE": 0.73}, {"member": "CoAl(110)", "rev-vdW-DF2": -1.12, "r²SCAN+rVV10": -1.33, "optB88-vdW": -1.02, "RPBE": 0.4}, {"member": "CoSi₂(110)", "rev-vdW-DF2": -1.2, "r²SCAN+rVV10": -1.36, "optB88-vdW": -1.31, "RPBE": 0.26}, {"member": "CoSi₂(111)", "rev-vdW-DF2": -0.72, "r²SCAN+rVV10": -0.76, "optB88-vdW": -0.83, "RPBE": 0.31}, {"member": "CsCl-type RuSi(110)", "rev-vdW-DF2": -0.93, "r²SCAN+rVV10": -1.03, "optB88-vdW": -0.91, "RPBE": 0.56}, {"member": "Ir(100)", "rev-vdW-DF2": -1.82, "r²SCAN+rVV10": -2.16, "optB88-vdW": -1.79, "RPBE": -0.14}, {"member": "Ir(111)", "rev-vdW-DF2": -1.49, "r²SCAN+rVV10": -1.83, "optB88-vdW": -1.48, "RPBE": 0.36}, {"member": "Ir(211)", "rev-vdW-DF2": -2.35, "r²SCAN+rVV10": -2.78, "optB88-vdW": -2.32, "RPBE": -0.79}, {"member": "IrAl(110)", "rev-vdW-DF2": -1.24, "r²SCAN+rVV10": -1.48, "optB88-vdW": -1.18, "RPBE": 0.2}, {"member": "IrSi(011)", "rev-vdW-DF2": -1.24, "r²SCAN+rVV10": -1.46, "optB88-vdW": -1.3, "RPBE": 0.14}, {"member": "Mo(110)", "rev-vdW-DF2": -1.71, "r²SCAN+rVV10": -1.97, "optB88-vdW": -1.62, "RPBE": 0.04}, {"member": "Ni(111)", "rev-vdW-DF2": -1.08, "r²SCAN+rVV10": -1.32, "optB88-vdW": -1.07, "RPBE": 0.7}, {"member": "NiAl(100)", "rev-vdW-DF2": -1.71, "r²SCAN+rVV10": -1.79, "optB88-vdW": -1.8, "RPBE": -0.42}, {"member": "NiAl(110)", "rev-vdW-DF2": -0.7, "r²SCAN+rVV10": -0.75, "optB88-vdW": -0.81, "RPBE": 0.31}, {"member": "NiSi(010)", "rev-vdW-DF2": -1.92, "r²SCAN+rVV10": -2.27, "optB88-vdW": -1.93, "RPBE": -0.39}, {"member": "NiSi(111)", "rev-vdW-DF2": -1.64, "r²SCAN+rVV10": -1.84, "optB88-vdW": -1.7, "RPBE": -0.22}, {"member": "NiSi₂(111)", "rev-vdW-DF2": -1.13, "r²SCAN+rVV10": -1.25, "optB88-vdW": -1.2, "RPBE": 0.23}, {"member": "Ni₂Al₃(10-11)", "rev-vdW-DF2": -1.57, "r²SCAN+rVV10": -1.6, "optB88-vdW": -1.67, "RPBE": -0.39}, {"member": "Rh(100)", "rev-vdW-DF2": -1.63, "r²SCAN+rVV10": -2.04, "optB88-vdW": -1.63, "RPBE": 0.18}, {"member": "Rh(111)", "rev-vdW-DF2": -1.43, "r²SCAN+rVV10": -1.82, "optB88-vdW": -1.43, "RPBE": 0.39}, {"member": "Rh(211)", "rev-vdW-DF2": -2.04, "r²SCAN+rVV10": -2.39, "optB88-vdW": -2.05, "RPBE": -0.46}, {"member": "Ru(0001)", "rev-vdW-DF2": -1.59, "r²SCAN+rVV10": -1.96, "optB88-vdW": -1.48, "RPBE": 0.24}, {"member": "Ru(10-11)", "rev-vdW-DF2": -1.72, "r²SCAN+rVV10": -2.05, "optB88-vdW": -1.69, "RPBE": 0.07}, {"member": "Ru(10-15)", "rev-vdW-DF2": -2.17, "r²SCAN+rVV10": -2.58, "optB88-vdW": -2.1, "RPBE": -0.51}, {"member": "RuAl(100)", "rev-vdW-DF2": -0.99, "r²SCAN+rVV10": -0.81, "optB88-vdW": -1.11, "RPBE": 0.17}, {"member": "RuAl(110)", "rev-vdW-DF2": -1.43, "r²SCAN+rVV10": -1.6, "optB88-vdW": -1.39, "RPBE": 0.15}, {"member": "δ-Ni₂Si(100)", "rev-vdW-DF2": -1.64, "r²SCAN+rVV10": -1.88, "optB88-vdW": -1.65, "RPBE": -0.18}], "agreement": {"margin": 0.05, "all methods but RPBE": {"on_each_member's_sign": {"agree": 27, "disagree": 0}, "on_each_pair's_order": {"agree": 292, "disagree": 19, "too_close_to_tell": 40}}, "all methods": {"on_each_member's_sign": {"agree": 9, "disagree": 17, "too_close_to_tell": 1}, "on_each_pair's_order": {"agree": 237, "disagree": 62, "too_close_to_tell": 52}}, "r²SCAN+rVV10 against rev-vdW-DF2": {"on_each_member's_sign": {"agree": 27, "disagree": 0}, "on_each_pair's_order": {"agree": 309, "disagree": 7, "too_close_to_tell": 35}, "mean_difference": -0.226, "mean_absolute_difference_as_percent_of_the_mean_size": 16.4, "mean_absolute_difference_in_changes_between_members_as_percent_of_their_mean_size": 34.0}, "optB88-vdW against rev-vdW-DF2": {"on_each_member's_sign": {"agree": 27, "disagree": 0}, "on_each_pair's_order": {"agree": 311, "disagree": 2, "too_close_to_tell": 38}, "mean_difference": -0.00778, "mean_absolute_difference_as_percent_of_the_mean_size": 3.8, "mean_absolute_difference_in_changes_between_members_as_percent_of_their_mean_size": 16.7}, "RPBE against rev-vdW-DF2": {"on_each_member's_sign": {"agree": 9, "disagree": 17, "too_close_to_tell": 1}, "on_each_pair's_order": {"agree": 259, "disagree": 43, "too_close_to_tell": 49}, "mean_difference": 1.53, "mean_absolute_difference_as_percent_of_the_mean_size": 104.9, "mean_absolute_difference_in_changes_between_members_as_percent_of_their_mean_size": 58.9}}}]}